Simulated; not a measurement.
{"formula": "Y2Ag", "space_group": "P4/mmm", "property": "magnetic ground state among collinear orders", "method": {"name": "r²SCAN", "program": "dft", "known_error": "On metals with no moment on V to Ni or in an f shell in our tests, it told rightly whether a magnet has a net moment or is an antiferromagnet in 4 of 7, gave moments to 7 of 18 that have no magnetic order, and made weak magnets' moments several times too large. Its competing phases and elements may have used any of our builds. Put on one zero, their energies agreed within 0.13 meV per atom in nine of ten, but about one magnetic run in fifty ended in another state."}, "notes": ["The moments are spins alone, and a site's is that within a sphere whose radius is about 0.4 of its atom's shortest bond.", "A label such as Y2 counts that element's sites, in the structure's order.", "r²SCAN can give a metal moments that are too large, or that the real one lacks, and can choose the wrong order."], "caution": "Some of these results are doubtful; see the notes after them.", "structure": {"cell": {"a": 3.637, "c": 12.376}, "sites": [["Y", "1a", 0, 0, 0], ["Y", "1d", 0.5, 0.5, 0.5], ["Y", "2g", 0, 0, 0.2912], ["Ag", "2h", 0.5, 0.5, 0.1484]], "relaxed_in": "r²SCAN", "starting_structure": "a calculated one from the Alexandria database"}, "values": {"magnetic_order": "antiferromagnetic", "kind_of_order_is_decided_in_this_method": true, "net_moment_μB_per_formula_unit": 0.0, "site_moments_μB": {"Y2": [0.62, -0.62], "Y3": [0.21, -0.21]}, "list_of_orders": [{"order": "the ground state's order (spins opposed in all of the Y2–Y2 pairs at 12.43 Å)", "energy_meV_per_magnetic_atom": -26}, {"order": "parallel spins", "energy_meV_per_magnetic_atom": 0}, {"order": "no moments", "energy_meV_per_magnetic_atom": 54}]}, "ground_state": {"method": "r²SCAN", "program": "dft", "energy_above_hull_meV_per_atom": 29}, "notes_on_the_results": {"notes": ["By their coarse meshes of k-points, the list's energies can be several meV off.", "The crystal lies 29 meV per atom above another structure of this formula, one built by analogy with a form of Y₂Au, in space group Pnma.", "Spins are parallel out to 11.50 Å, and opposed in all of the Y2–Y2 pairs at 12.38 Å and in all at 12.90 Å. That leaves out the Y atoms with smaller moments. The spins form alternating (001) layers, 12.4 Å apart.", "This is the lowest state found from seven collinear starts. The list's distances and energies, per magnetic atom, are from rougher runs with fewer k-points, on the structure relaxed from parallel spins. With the two compared states relaxed and with the full k-points, this state lies 28 meV per magnetic atom below parallel spins. The atoms that count as magnetic here are 1/4 of the Y."]}}